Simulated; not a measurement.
{"formula": "MgZn2", "space_group": "Fd-3m", "property": "orbital make-up of the electronic states", "method": {"name": "r²SCAN, with Löwdin's projections of the states", "program": "our DFT code", "known_error": "In our tests on 61 crystals, our DFT code and VASP agreed within 0.05 eV on a centre and 1 point on a share nine times in ten, but another choice of orbitals often changes a share by 10 to 60% of itself, and typically moves a centre by 0.1 eV, or by 0.3 for an early metal's d and 0.7 for a metal's p."}, "notes": ["Our DFT code projects the states on free atoms' orbitals, made orthogonal by Löwdin's method, and our own script averages over energy, so counts and shares are approximate.", "A shell's centre is the mean energy of the middle 80% of its filled states, over all its element's atoms, and its marks are the means around their 10% and 90% points. Its count includes its share of the bonds, so a formally empty shell has one too.", "In our tests against measurement (in arXiv:1505.05245 and arXiv:2007.11150), r²SCAN put the d states of Zn and Cd 1.6 to 3.2 eV too high.", "Energies are from the Fermi level, and states are counted down to −17 eV. A shell may have gaps between its marks, so its centre is a mean and needn't be a level. Weight in a distant band can pull a mark far out, and the centre too.", "Densities of states are of both spins, and are converged to about 5%, except beside narrow peaks and in dips. Those at the Fermi level are averaged over about 0.1 eV, so beside a steep edge they take in its tail."], "caution": "Some of these results are doubtful; see the notes after them.", "values": {"filled_shells": {"Zn 3d": {"electrons_per_atom": 10.0, "centre_eV": -8.06, "lower_mark_eV": -8.6, "upper_mark_eV": -7.6}}, "states_at_the_fermi_level_per_eV_per_atom": 0.18, "mean_states_per_eV_per_atom_in_ranges_from_the_fermi_level": {"−1.5 to 0 eV": 0.23, "−0.3 to 0 eV": 0.21, "0 to 0.3 eV": 0.23, "0 to 1.5 eV": 0.29}, "shares_at_the_fermi_level_percent": {"Zn 3d": 2, "the rest": 98}, "states_at_the_fermi_level_per_eV_per_atom_of_its_element": {"Zn 3d": 0.005}}, "structure": {"origin_choice": 2, "cell": {"a": 7.282}, "sites": [["Mg", "8a", 0.125, 0.125, 0.125], ["Zn", "16d", 0.5, 0.5, 0.5]], "relaxed_in": "r²SCAN", "starting_structure": "a calculated one from the Materials Project"}, "ground_state": {"method": "r²SCAN", "program": "our DFT code", "energy_above_hull_meV_per_atom": 10, "magnetic_order": "none"}, "notes_on_the_results": {"notes": ["Within 1.5 eV of the Fermi level the density of states, per eV and atom and averaged over about 0.1 eV, is highest (0.35) at the upper end of that range. Within 1.5 eV of the Fermi level it is lowest (0.18) at +0.05 eV.", "The rest of the states lies in shells that aren't named, such as most elements' outer s, or in no orbital, as between the atoms. At the Fermi level it is so large that the named shells are a poor description. Most metals' empty p shells aren't projected on, so their neighbours' counts and shares take in part of that weight.", "The remaining notes are on the crystal's structure and ground state.", "The crystal lies 10 meV per atom above another structure of this formula, one from the Materials Project in space group P6_3/mmc."]}, "run_times": {"this_property": ["Our DFT code, r²SCAN single point with density of states (6 atoms, 9×9×9 k-mesh, 16×16×16 k-mesh for the density of states): 13 s on 4 vCPUs (AMD EPYC)."]}}